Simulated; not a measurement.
{"formula": "Ca4IrO6", "space_group": "R-3c", "property": "thermal expansion", "method": {"name": "the quasi-harmonic approximation to first order (Grüneisen's relation), by finite displacements in r²SCAN", "program": "The DFT code for the forces and stresses, with our own scripts for the phonons and their sums", "known_error": "In our test of r²SCAN on 24 metals, mostly elements, the mean coefficient near 300 K was typically 10% from the measured one, and nine in ten were within 27%, while along an axis r²SCAN and PBEsol differed by up to 7 × 10⁻⁶/K in seven metals, and by 17 in a layered one."}, "notes": ["The phonons are frozen waves at 2 special wavevectors, in supercells of up to 44 atoms, with the crystal pulled and pushed by up to 0.8%.", "The modes and the stiffness are kept as at 0 K, so above 300 K a real crystal's coefficient usually rises further than these do.", "The full quasi-harmonic approximation, which lets the crystal soften as it swells, is no surer than the first order. Here the full approximation takes each frequency as a straight line in the strain. In our test on seven cubic crystals, a fifth to a third of its rise over the first-order value came from that simplification.", "The listed modes are at the volume of 0 K, and their Grüneisen parameters are for pressure from all sides. A single mode's is less sure than a group's, above all at a low frequency.", "In a metal the axes are much less sure than their mean.", "Left out are defects, melting and other changes of phase, and any anharmonicity beyond the modes' shift with strain.", "The spins are held in their order of 0 K at every temperature, so the change of volume as that order is lost, as in Invar, is left out too, as is their heat capacity.", "Heat's excitation of an ion's low-lying d or f levels isn't calculated, so where such levels are unequally filled the axes can be far off.", "In our test of r²SCAN on magnetic metals, the mean coefficient was 1% too high for Fe, 18% too high for Co, 19% too low for Ni (against values from memory), and 2.4 times the measured one for Cr, which is near its Néel point.", "A mean coefficient is over the directions, and at one temperature unless a range is named. The bulk moduli are Reuss's bound. Those at 0 and 300 K are the static lattice's at those temperatures' volumes, so they have only the softening that comes from swelling. The modes are grouped by frequency, and their Grüneisen parameters are weighted by heat capacity. Those, the thermal pressures and any compliances are at the volume of 0 K with zero-point motion, and the mean coefficient is the thermal pressure over three times the modulus there.", "Wavevectors q are in the reciprocal axes of the conventional cell.", "The values leave out spin–orbit coupling.", "The remaining notes are on the crystal's structure and ground state.", "The ground state's two gaps alone don't show whether spin–orbit coupling has inverted the bands.", "Without a U, r²SCAN can turn an insulating oxide or halide with moments into a metal.", "The magnetic orders were compared without spin–orbit coupling, which is strong on Ir, and can change which is lowest.", "r²SCAN can give a metal moments that are too large, or that the real one lacks, and can choose the wrong order."], "caution": "Some of these results are doubtful; see the notes after them.", "values": {"mean_linear_expansion_at_300_K_1e-6_per_K": 12.7, "expansion_by_axis_at_300_K_1e-6_per_K": {"a": 11.7, "b": 11.7, "c": 14.8}, "thermal_pressure_by_axis_at_300_K_MPa_per_K": {"a": 4.1, "b": 4.1, "c": 5.6}, "compliances_at_0_K_per_TPa": {"S11 + S12": 4.9, "S13": -1.5, "S33": 4.8}, "mean_linear_expansion_by_temperature_1e-6_per_K": {"100 K": 6.2, "200 K": 10.9, "300 K": 12.7, "400 K": 13.6, "500 K": 14.0, "700 K": 14.4, "1000 K": 14.6, "1300 K": null}, "mean_linear_expansion_from_300_to_1000_K_1e-6_per_K": 14.1, "fully_quasi_harmonic_expansion_at_300_K_1e-6_per_K": 13.6, "mean_gruneisen_parameter_at_300_K": 1.63, "mean_frequency_by_third_of_the_modes_cm-1": {"lowest": 150, "middle": 274, "highest": 472}, "gruneisen_parameter_by_third_of_the_modes": {"lowest": 2.0, "middle": 1.6, "highest": 1.2}, "part_of_mean_expansion_by_third_of_the_modes_1e-6_per_K": {"lowest": 6.1, "middle": 4.2, "highest": 2.5}, "thermal_pressure_at_300_K_MPa_per_K": 4.4, "zero_point_swelling_percent_of_volume": 0.85, "volume_at_300_K_Å3_per_atom": 12.92, "density_at_300_K_g_per_cm3": 5.24, "static_bulk_modulus_GPa": 120, "bulk_modulus_at_0_K_GPa": 116, "bulk_modulus_at_300_K_GPa": 113, "heat_capacity_at_constant_pressure_at_300_K_J_per_K_mol_atoms": 21.3, "specific_heat_at_300_K_J_per_g_K": 0.521, "electrons_part_of_heat_capacity_J_per_K_mol_atoms": 0.2, "calculated_wavevectors": [{"at": "q = (1/2, 0, 1/2)", "percent_of_zone": 50.0, "modes_as_cm-1_and_gruneisen_parameter": [[62, 2.2], [62, 1.9], [83, 1.2], [84, 1.1], [128, 1.8], [128, 1.7], [141, 1.7], [141, 1.7], [146, 2.4], [148, 2.5], [158, 2.4], [160, 2.3], [162, 2.3], [162, 2.4], [175, 2.19], [175, 2.09], [178, 1.89], [178, 2.15], [189, 2.45], [189, 2.43], [201, 2.21], [202, 2.11], [211, 2.36], [212, 2.28], [222, 1.97], [222, 1.87], [235, 2.04], [238, 2.14], [241, 1.86], [242, 2.04], [258, 1.77], [259, 1.7], [264, 1.35], [266, 1.21], [293, 1.25], [294, 1.34], [295, 0.92], [295, 1.0], [316, 0.98], [316, 1.02], [326, 1.27], [327, 1.16], [356, 1.25], [357, 1.14], [363, 1.02], [365, 0.96], [390, 1.38], [391, 1.4], [392, 1.21], [392, 1.15], [403, 1.22], [403, 1.19], [444, 1.03], [444, 1.01], [462, 1.58], [466, 1.47], [504, 1.3], [507, 1.23], [516, 1.3], [518, 1.28], [549, 1.15], [550, 1.14], [551, 1.22], [553, 1.18], [622, 0.93], [623, 0.92]]}, {"at": "q = (0, 1/2, 1)", "percent_of_zone": 50.0, "modes_as_cm-1_and_gruneisen_parameter": [[76, 1.8], [99, 1.9], [103, 2.0], [104, 1.1], [112, 1.1], [120, 2.7], [122, 2.7], [137, 1.3], [143, 2.1], [149, 3.2], [156, 2.1], [158, 2.3], [164, 1.6], [170, 1.88], [172, 1.76], [178, 2.7], [182, 2.95], [184, 2.04], [191, 2.2], [202, 1.81], [205, 2.18], [207, 1.8], [209, 2.51], [211, 2.2], [212, 2.33], [216, 1.85], [233, 2.17], [233, 1.07], [235, 2.15], [239, 2.05], [242, 1.77], [244, 1.82], [258, 1.69], [277, 1.09], [279, 1.14], [295, 0.7], [297, 1.23], [300, 1.05], [322, 1.07], [334, 1.29], [339, 1.07], [343, 0.8], [351, 1.04], [352, 1.62], [353, 1.32], [369, 1.01], [377, 1.19], [383, 1.39], [390, 1.08], [400, 1.33], [402, 1.22], [410, 1.16], [416, 2.01], [426, 1.14], [447, 1.05], [467, 1.41], [474, 1.34], [510, 1.2], [514, 1.25], [519, 1.37], [548, 1.14], [565, 1.11], [572, 1.08], [580, 1.04], [604, 0.97], [628, 0.93]]}]}, "measured": ["Measured: volume 12.59 Å³/atom (293 K, diffraction)."], "structure": {"cell": {"a": 9.328, "c": 11.144}, "sites": [["Ca", "6a", 0, 0, 0.25], ["Ca", "18e", 0.3615, 0, 0.25], ["Ir", "6b", 0, 0, 0], ["O", "36f", 0.0321, 0.1918, 0.3959]], "relaxed_in": "r²SCAN", "starting_structure": "a measured one from the Crystallography Open Database"}, "ground_state": {"method": "r²SCAN", "program": "dft", "energy_above_hull_meV_per_atom": 30, "magnetic_order": "ferromagnetic", "kind_of_order_is_decided_in_this_method": false}, "notes_on_the_results": {"notes": ["As a check, a set that samples the zone more coarsely (one special wavevector, in a supercell of 44 atoms) gives a mean coefficient of 12.9 × 10⁻⁶/K and a mean Grüneisen parameter of 1.65, both at 300 K. Along an axis the two sets' coefficients differ by up to 0.6 × 10⁻⁶/K. Both sets were chosen by the learned potential PET-OMat, which gives 14.8 × 10⁻⁶/K for the mean coefficient at 300 K, on a structure that the potential relaxed and DFT didn't.", "By 1300 K its length along an axis has changed by over 1.7%, beyond which this first-order theory isn't trusted. At face value, and if the crystal stays solid, its mean coefficient is 14.7 × 10⁻⁶/K at 1300 K, which isn't counted as a result.", "In the coarser set of wavevectors, the Grüneisen parameters of the groups of modes differ by up to 0.04, and their mean frequencies by up to 1%.", "No mode at these wavevectors has a negative Grüneisen parameter.", "In DFT the crystal has no imaginary mode at the wavevectors that were calculated for these numbers, near the volume that zero-point motion gives it. The electrons are smeared by 0.25 eV, which can hide an instability that comes from states near the Fermi level. The crystal is stable throughout the zone in the learned potential PET-OMat, on a structure that the potential relaxed and DFT didn't.", "A separate calculation of its harmonic spectrum, by frozen waves, found no imaginary mode at its own wavevectors.", "The remaining notes are on the crystal's structure and ground state.", "The magnetic order is undecided, since the lowest states are too close to rank with confidence.", "A distortion to a lower symmetry strains the crystal by up to 1.0% and shifts atoms by up to 0.03 Å, which is averaged out in the structure that is given."]}, "run_times": {"this_property": ["The learned potential PET-OMat, relaxation, and quasi-harmonic phonons in supercells (22-atom unit cell): 3.2 min on 4 vCPUs (AMD EPYC).", "r²SCAN single point (22 atoms, 128 k-points, spin-polarised): 19 s on 16 vCPUs (AMD EPYC).", "r²SCAN single point, 393 runs (spin-polarised): from 16 s (22 atoms, 128 k-points) to 3.0 min (44 atoms, 50 k-points) on 16 vCPUs, summing to 9.9 h.", "Together these used 159 vCPU-hours."]}}